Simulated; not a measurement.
{"formula": "CaMgNi4", "space_group": "F-43m", "property": "electron–phonon coupling and superconductivity", "method": {"name": "An attempt at harmonic phonons and their coupling to the electrons by linear response in r²SCAN, without spin–orbit coupling, and then at the isotropic Eliashberg equations, with an assumed μ* of 0.13, the conventional value (arXiv:cond-mat/9604124), which we take at the phonons' root mean square energy", "program": "dft", "known_error": "In our tests on 39 superconductors it gave 0.3 to 5.5 times the measured transition temperature, and typically 1.3 times, on 20 its λ was typically 1.5 times the value inferred from experiment, and a few metals that hardly superconduct, or don't, got transitions of up to 12 K."}, "caution": "Some of these results are doubtful; see the notes after them.", "structure": {"cell": {"a": 6.946}, "sites": [["Ca", "4a", 0, 0, 0], ["Mg", "4c", 0.25, 0.25, 0.25], ["Ni", "16e", 0.6242, 0.6242, 0.6242]], "relaxed_in": "r²SCAN", "starting_structure": "a calculated one from the Materials Project"}, "values": {"electron_phonon_coupling_lambda": null, "superconducting_temperature_K": null}, "ground_state": {"method": "r²SCAN", "program": "dft", "energy_above_hull_meV_per_atom": 7, "magnetic_order": "ferromagnetic"}, "notes_on_the_results": {"notes": ["No value is given. The ground state has moments, which a run in PBEsol didn't keep, and this calculation is of the crystal without them.", "The run's numbers follow all the same. They may be far off.", "The DFT code relaxed the crystal again in r²SCAN, where its volume is 0.3% smaller. Linear response gave its harmonic phonons and their coupling to the electrons, on a mesh that stands for a supercell 12 Å wide. The electrons' smearing of 0.4 eV, with which the phonons were calculated, can hide a weak charge-density wave. For the sums over the Fermi surface, the phonons and their coupling were interpolated onto a much denser mesh.", "Coupling: λ = 0.26, with 1.29 states per eV per atom at r²SCAN's Fermi level. The density of states is averaged over much less than 0.1 eV, and a mean over that range differs from it. The phonons that couple have a logarithmic mean of 20.9 meV and a root mean square of 22.4 meV, so λ⟨ω²⟩ = 133 meV². That product goes inversely as the mass of the atoms that move, so it weighs light atoms most, and compares the strength of scattering only between crystals of like masses. The highest phonon is 35.7 meV.", "Phonons under 20.7 meV give half of λ. By wavevector, the 44% of the zone that couples most strongly gives half. The three lowest of the 18 branches give 18%. By the atoms that move, Ca gives 0.03, Mg gives 0.03 and Ni gives 0.20.", "Transition: the isotropic Eliashberg equations give none down to 0.1 K with an assumed repulsion of μ* = 0.13, or even 0.10.", "The coupling makes the electrons 1 + λ = 1.26 times as heavy, and with that their heat capacity over the temperature is γ = 23.02 mJ/(mol K²) per formula unit. The bands alone give a plasma energy of E = 3.8 eV and a Fermi speed of v = 0.24 × 10⁶ m/s, in the mean over directions. With no isotropic transition, no gap, penetration depth or coherence length is given.", "With an eighth of the points on the mesh for the Fermi surface, λ comes out within 1%. The full mesh's density of states is within 3% of the converged one. The phonons' own mesh wasn't refined. At q = (0.5, 0.5, 0.5) in the reciprocal axes of the cell that is given, where a distortion would double the primitive cell, the phonons are merely interpolated, so an instability there could be missed.", "The Fermi level lies on a narrow peak, where the density of states is 35% above its mean over about 0.2 eV either way. The smeared phonons don't feel that peak, and scattering would wash it out, so λ may be too high.", "The remaining notes are on the crystal's structure and ground state.", "DFT often gives a metal weak moments that the real one lacks, so this one's may not be real."]}, "run_times": {"this_property": ["r²SCAN single point, 2 runs (6 atoms): 6 s (5×5×5 k-mesh) and 13 s (1,024 k-points) on 4 vCPUs (Intel Xeon).", "r²SCAN relaxation (6 atoms, 432 k-points, 4 steps): 10 s on 4 vCPUs (Intel Xeon).", "r²SCAN DFPT electron–phonon coupling with its ground state, Boltzmann resistivity and Eliashberg equations (6 atoms, 432 k-points, 16-point q-mesh, 8,192-point fine k- and q-mesh): 8.4 min on 16 vCPUs (AMD EPYC).", "Together these used 2.3 vCPU-hours."]}}